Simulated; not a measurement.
{"formula": "CaMgSi", "space_group": "Pnma", "property": "point defect", "of": {"defect": "Ca on Mg's site"}, "method": {"name": "HSE06 supercell at one k-point, with the atoms held where r²SCAN left them after a search in PBEsol, and corrected for its size", "program": "VASP 6.6.1, with our DFT code for the band gap and the permittivities, and pydefect 0.10.1 for the correction", "known_error": "This sort of defect wasn't checked systematically, but donors' levels deeper than 0.1 eV were 0.3 eV from measured ones on average, and anion vacancies' 0.5 eV."}, "notes": ["Charges from +2 to −2 were calculated, in a supercell of 48 atoms whose images lie 11.1 Å apart. There, at one mean-value k-point, away from Γ, VASP relaxed 13 defect structures with PBEsol, and then, with r²SCAN, the best at each charge that the defect held. A relaxation stops, often at its first step in the second functional, once it is predicted to gain under 4 meV more in the first or 8 meV in the second, and that gain is counted. One that runs out of steps may have up to 50 meV left. The size correction (after Kumagai and Oba) uses a static permittivity of 24 to 28 by axis, from our DFT code's perturbation theory with r²SCAN. That functional gives this crystal a direct gap of only 0.18 eV, so the permittivity is a rough one, from a coarse k-mesh that avoids the points of high symmetry.", "VASP then ran HSE06 on one of the defect's structures and on the perfect cell, with the atoms held. Those are the states that were stable in r²SCAN or might become so, and the hybrid hasn't tested any other charge. The valence-band top is the perfect cell's highest level, moved by r²SCAN's step from its k-point to the true top, and the gap of 0.3 eV is HSE06's by our DFT code.", "An electron that might trap itself beside it wasn't sought. Only the nearest neighbours are listed, so longer bonds may be left out."], "caution": "The crystal's structure or ground state is in some doubt; see the notes after the results.", "values": {"host_band_gap_eV": 0.29, "stable_charges": [0], "transition_levels": []}, "structure": {"cell": {"a": 7.473, "b": 4.426, "c": 8.272}, "sites": [["Ca", "4c", 0.0189, 0.25, 0.1811], ["Mg", "4c", 0.1435, 0.25, 0.5639], ["Si", "4c", 0.271, 0.25, 0.8861]], "relaxed_in": "r²SCAN", "starting_structure": "a measured one from the Crystallography Open Database"}, "ground_state": {"method": "r²SCAN", "program": "our DFT code", "energy_above_hull_meV_per_atom": 0, "magnetic_order": "none"}, "notes_on_the_results": {"notes": ["The defect is neutral at every Fermi level, with no level found in the gap. No positive state was found to be stable in the gap. No negative state was found to be stable in the gap.", "Counting from the valence-band top, the study from r²SCAN's energies, in the same gap, has no level in the gap.", "At a charge of 0, it has 4 Si at 2.84 to 2.91 Å, 2 Mg at 3.33 Å and 3 Ca at 3.34 to 3.41 Å, where Mg had 4 Si at 2.73 to 2.83 Å, 2 Mg at 3.26 Å and 3 Ca at 3.29 Å.", "The remaining notes are on the crystal's structure and ground state.", "Learned potentials relaxed some other structures of this formula and put them higher, and DFT didn't calculate them, so one may still be lower.", "In r²SCAN, a gap as narrow as this crystal's is often half the real one, or less."]}, "run_times": {"this_property": ["Our DFT code, r²SCAN single point (12 atoms, 45 k-points): 5 s on 4 vCPUs (AMD EPYC).", "Our DFT code, HSE06 single point with band energies, 3 runs (12 atoms, 54 k-points): from 68 s (bands at 2 k-points) to 87 s (bands at 4 k-points) on 16 vCPUs (AMD EPYC), summing to 3.8 min.", "Our DFT code, r²SCAN single point with band energies (12 atoms, 72 k-points, bands at 4 k-points): 8 s on 4 vCPUs (AMD EPYC).", "Our DFT code, r²SCAN DFPT permittivity and Born charges with their ground state (12 atoms, 45 k-points): 84 s on 16 vCPUs (AMD EPYC).", "Our DFT code, r²SCAN DFPT Γ-point phonons with their ground state (12 atoms, 45 k-points): 5.2 min on 16 vCPUs (AMD EPYC).", "pydefect, finite-size charge corrections, 12 runs: 2 to 3 s each on 4 vCPUs, summing to 25 s.", "Its runs, timed or not, include those on the perfect crystal, and the semilocal search for the defect's structures."]}}